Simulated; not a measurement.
{"formula": "La2Ga", "space_group": "Pnma", "property": "electric field gradients and quadrupole couplings", "method": {"name": "r²SCAN", "program": "dft", "known_error": "In our tests on 74 crystals, 83 quadrupole couplings of various elements lay typically 10% from the measured ones, and within 25% four times in five, though small ones can be far off."}, "notes": ["The gradients are for atoms at rest. Vzz is the tensor's principal value of largest size. A coupling is the size of eQVzz/h, for the isotope's tabulated quadrupole moment Q (Stone, IAEA, INDC(NDS)-0833, 2021). A site's number counts its element's sites in the structure's order."], "caution": "Some of these results are doubtful; see the notes after them.", "values": {"sites": {"La1": {"Vzz_1e21_V_per_m2": 8.91, "asymmetry": 0.63, "isotope": "139La", "quadrupole_coupling_size_MHz": 44.4, "highest_NQR_line_MHz": 9.11}, "La2": {"Vzz_1e21_V_per_m2": -5.49, "asymmetry": 0.35, "isotope": "139La", "quadrupole_coupling_size_MHz": 27.3, "highest_NQR_line_MHz": 5.78}, "Ga": {"Vzz_1e21_V_per_m2": -2.14, "asymmetry": 0.73, "Vzz_axis": "along b", "isotope": "69Ga", "quadrupole_coupling_size_MHz": 8.84, "highest_NQR_line_MHz": 4.8}}}, "structure": {"cell": {"a": 6.806, "b": 5.276, "c": 9.876}, "sites": [["La", "4c", 0.0047, 0.25, 0.1886], ["La", "4c", 0.2065, 0.25, 0.5812], ["Ga", "4c", 0.2256, 0.25, 0.8992]], "relaxed_in": "r²SCAN", "starting_structure": "a calculated one from the Alexandria database"}, "ground_state": {"method": "r²SCAN", "program": "dft", "energy_above_hull_meV_per_atom": 4, "magnetic_order": "none"}, "notes_on_the_results": {"notes": ["By Löwdin's projections, Ga's p orbital along the axis of Vzz holds 0.80 electrons, and the two across it 0.77 each on average. These counts move charge from anions to cations, so they compare only between sites with like neighbours, and to about 0.03 electron. In our tests an imbalance of under 0.2 electron followed the gradient poorly.", "At La1 and La2, a coarser mesh of k-points may change the gradient by up to a quarter, or by 0.04 × 10²¹ V/m² where it is small.", "The remaining notes are on the crystal's structure and ground state.", "Learned potentials relaxed some other structures of this formula and put them higher, and DFT didn't calculate them, so one may still be lower."]}, "run_times": {"this_property": ["r²SCAN single point with electric field gradients, 2 runs (12 atoms): 15 s (240 k-points) and 22 s (540 k-points) on 16 vCPUs (AMD EPYC).", "r²SCAN single point (12 atoms, 240 k-points): 21 s on 16 vCPUs (AMD EPYC).", "Together these used 15 vCPU-minutes."]}}